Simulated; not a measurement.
{"material": "amorphous SiO₂/largely crystalline HfO₂ with an oxide layer of 50% Bi and 50% Rb", "family": "dipole layers between amorphous silica and largely crystalline hafnia", "design": {"dopant": "Rb", "codopant": "Bi", "share": 50}, "added_cations_1e14_per_cm2": {"Bi": 3.63, "Rb": 3.63}, "method": "Learned potentials made this structure. NEP89 quenched the two films, and PET-MAD relaxed them, and then, with every mass set to 25 u, melted the middle of the stack at 5000 K, held it at 3200 K for 4.5 ps, cooled it to 1400 K in 9 ps and then to 100 K, and relaxed it. r²SCAN at 500 eV (PAW, Γ point, dipole correction) then relaxed it for up to 12 steps, towards 0.12 eV/Å. Atoms tagged 0 stayed where the potentials put them, and those tagged 2 moved as one body. The undoped stacks' and crystalline oxides' values were calculated beforehand in the DFT code, with the same PAW files. A threshold shift is the vacuum step of a blank, which is the same stack with a layer of HfO₂, less this stack's.", "check_against_measurements": "This method missed its check: for six elements, differences between mean shifts were 0.32 V off, where 0.25 was allowed and predicting no change gives 0.44. That supports a large change's direction, and not its size. The other quantities are unchecked. No measured shift was compared for Bi. No measured shift was compared for Rb.", "limits": "There is no silicon channel, gate metal or fixed charge, and the layer was put at the interface by hand. The potentials have no explicit long-range electrostatics. PET-MAD's energies favour large dipoles more than r²SCAN's do, so it probably exaggerates differences between layers. The slab's free faces can set its gap. The melt's height is fixed by an assumed volume for each oxide, which the added thickness mostly repeats.", "note": "This is one small glass. Its step scatters from glass to glass by 0.6 to 1.2 V, depending on the layer, so only the mean of many is a prediction. A state's shares are as the DFT code divides it among the atoms, and another division would give other shares.", "zero_of_the_shifts": "The blank only adds HfO₂ to HfO₂, which should shift nothing, yet its vacuum step lies 0.26 ± 0.05 V from that of the stack with no layer, for an unknown cause. So the zero of these shifts is unsure by about that much, and those from the blank were mostly more negative than the measured ones.", "threshold_shift_of_all_cells_V": {"mean": -1.422, "standard_error": 0.084, "cells": 125, "mean_from_the_stack_with_no_layer": -1.171}, "r2SCAN": {"vacuum_step_hafnia_less_silica_eV": -2.224, "slab_gap_eV": 3.651, "highest_filled_state_shares": {"O": 0.81, "Si": 0.01, "Hf": 0.02, "Bi": 0.16, "Rb": 0.01}, "lowest_empty_state_shares": {"O": 0.39, "Si": 0.0, "Hf": 0.61, "Bi": 0.0, "Rb": 0.0}, "threshold_shift_V": 0.606, "largest_force_left_eV_per_angstrom": 0.095, "dopants": {"Bi": {"effective_coordination_number": 3.71, "oxygen_bond_angstrom": 2.207, "share_of_its_oxygens_on_Si": 0.5, "share_of_its_oxygens_on_Hf": 0.43}, "Rb": {"effective_coordination_number": 5.34, "oxygen_bond_angstrom": 2.88, "share_of_its_oxygens_on_Si": 0.43, "share_of_its_oxygens_on_Hf": 0.57}}, "Si_O_Si_bridges": 44, "oxygens_on_one_Si": 8, "O_O_bonds": 0}, "structure_from_the_learned_potentials": {"cell_angstrom": [10.5, 10.5, 29.0], "elements": "O O O O Si O Si O O O O O Si O O Si Si Si O Si Si O O O Si O Si O O Si O O O Si O O O O O Si Si O O Si O O O O O Si Si O O O O O O Si Si O Si O O O Si Si O O Si O O Si O O Hf Hf O O O O O O O O O Hf Hf O Hf O Hf Hf Hf Hf O O Hf O Hf O O O O O O O O Hf Hf O Hf Hf Hf O O O Hf O O O O O O Hf O Hf O O O O O O Hf Hf O O O Hf O O O O Hf Hf Bi Bi O O O Rb O O Rb Bi Rb Rb Bi O O O", "tags": "1011000011011110101110010000111011011111000100010111010000001110010100101121121211222112121112222122121112122222112222212112111112122121111222121111111111111111", "positions_angstrom": [[4.256, 8.676, 9.524], [8.443, 6.073, 7.6], [6.214, 4.809, 11.964], [5.532, 10.04, 11.672], [9.724, 2.888, 8.081], [2.887, 0.908, 7.785], [4.263, 3.494, 6.753], [10.034, 6.24, 5.59], [0.858, 9.403, 9.815], [2.984, 10.103, 11.288], [4.219, 4.968, 6.086], [8.103, 5.87, 10.328], [3.45, 1.833, 9.018], [4.818, 6.263, 10.367], [1.327, 4.709, 10.7], [7.697, 0.242, 5.611], [0.89, 1.6, 13.05], [8.454, 5.959, 5.966], [7.164, 1.476, 10.904], [2.296, 3.566, 11.249], [4.742, 5.507, 11.807], [3.634, 6.554, 7.948], [2.22, 6.694, 5.784], [1.733, 2.952, 12.645], [1.938, 1.7, 6.699], [7.77, 4.581, 5.376], [6.352, 8.117, 5.87], [4.83, 7.526, 5.726], [7.512, 3.766, 9.136], [7.081, 10.324, 11.126], [8.513, 3.562, 11.48], [3.028, 2.708, 5.997], [8.921, 8.786, 8.739], [8.528, 5.118, 8.94], [8.655, 2.882, 6.894], [9.256, 1.928, 9.334], [4.382, 6.342, 13.134], [3.747, 4.198, 11.651], [2.46, 2.347, 10.198], [8.08, 2.622, 10.222], [7.491, 9.409, 8.254], [9.236, 10.458, 5.167], [0.541, 7.594, 7.684], [1.383, 9.872, 11.276], [6.641, 9.567, 5.138], [3.904, 3.24, 8.346], [10.012, 4.357, 8.716], [6.794, 9.782, 9.621], [6.643, 8.289, 7.453], [3.749, 7.124, 9.493], [7.814, 5.024, 11.721], [10.323, 7.03, 10.773], [7.672, 0.173, 7.245], [1.085, 8.9, 12.505], [0.144, 10.117, 7.452], [0.609, 8.67, 5.283], [5.844, 3.1, 6.582], [0.024, 8.908, 8.532], [0.727, 7.261, 6.084], [7.322, 1.73, 5.058], [1.192, 6.261, 11.198], [9.913, 2.051, 13.555], [2.392, 7.02, 10.372], [1.306, 0.767, 5.527], [0.179, 10.134, 5.822], [4.377, 9.975, 10.496], [0.671, 2.4, 7.5], [8.417, 5.662, 13.075], [3.73, 6.478, 6.35], [7.495, 7.1, 5.324], [4.569, 0.884, 9.681], [7.357, 3.101, 5.965], [7.393, 5.602, 19.467], [10.245, 1.804, 20.232], [7.47, 7.086, 23.513], [1.023, 3.559, 19.871], [10.44, 3.62, 18.187], [8.618, 1.836, 23.941], [5.128, 10.471, 18.079], [8.944, 3.588, 22.128], [7.799, 0.564, 18.606], [5.194, 7.128, 18.132], [3.368, 5.332, 23.939], [0.97, 3.583, 21.936], [0.931, 8.836, 23.894], [1.104, 0.15, 19.794], [1.228, 0.21, 16.107], [8.619, 8.834, 23.942], [6.142, 3.736, 19.734], [6.219, 3.588, 21.929], [9.027, 5.133, 18.366], [3.787, 1.56, 18.443], [0.969, 6.974, 19.691], [7.47, 3.586, 23.515], [3.374, 8.84, 23.938], [6.178, 8.838, 23.883], [4.81, 8.838, 22.408], [2.351, 2.046, 19.785], [10.062, 8.837, 22.419], [3.373, 1.837, 23.937], [3.35, 5.832, 16.356], [3.689, 3.586, 22.12], [2.231, 9.071, 16.425], [8.45, 5.265, 16.508], [2.696, 7.436, 18.722], [3.694, 7.087, 22.128], [2.677, 1.596, 16.859], [4.809, 1.838, 22.408], [7.473, 0.085, 23.515], [0.929, 1.838, 23.896], [10.061, 1.837, 22.42], [2.223, 3.585, 23.518], [6.36, 10.363, 19.75], [0.693, 0.782, 11.678], [8.942, 7.089, 22.123], [6.173, 5.337, 23.885], [2.223, 7.086, 23.519], [6.22, 7.085, 21.927], [0.972, 7.089, 21.934], [10.208, 6.761, 18.236], [3.693, 0.089, 22.121], [2.802, 10.208, 18.914], [0.237, 0.409, 17.991], [2.228, 0.086, 23.52], [2.191, 5.09, 19.401], [3.776, 5.634, 18.286], [4.663, 3.638, 18.285], [0.27, 8.844, 20.209], [5.337, 1.82, 20.154], [0.926, 5.341, 23.887], [1.101, 6.272, 12.828], [8.616, 5.339, 23.938], [4.807, 5.336, 22.41], [6.244, 7.211, 19.866], [6.177, 1.839, 23.882], [4.637, 8.344, 15.818], [10.262, 5.263, 20.33], [9.201, 1.833, 18.204], [7.852, 3.273, 18.818], [8.946, 0.086, 22.129], [0.972, 0.085, 21.939], [6.221, 0.086, 21.928], [3.881, 8.81, 17.679], [10.057, 5.34, 22.414], [3.116, 7.408, 14.753], [8.478, 0.911, 14.593], [10.024, 10.07, 15.284], [1.729, 0.987, 14.285], [8.227, 9.743, 12.04], [2.045, 3.752, 15.309], [7.425, 3.076, 14.466], [9.277, 2.059, 16.234], [5.201, 2.142, 12.979], [9.814, 7.776, 12.691], [8.598, 8.639, 17.147], [6.122, 5.805, 15.274], [9.112, 4.148, 14.741], [4.974, 8.842, 20.308], [7.489, 8.682, 19.671], [4.944, 5.39, 20.252]]}, "structure_after_r2SCAN": {"cell_angstrom": [10.5, 10.5, 29.0], "elements": "O O O O Si O Si O O O O O Si O O Si Si Si O Si Si O O O Si O Si O O Si O O O Si O O O O O Si Si O O Si O O O O O Si Si O O O O O O Si Si O Si O O O Si Si O O Si O O Si O O Hf Hf O O O O O O O O O Hf Hf O Hf O Hf Hf Hf Hf O O Hf O Hf O O O O O O O O Hf Hf O Hf Hf Hf O O O Hf O O O O O O Hf O Hf O O O O O O Hf Hf O O O Hf O O O O Hf Hf Bi Bi O O O Rb O O Rb Bi Rb Rb Bi O O O", "tags": "1011000011011110101110010000111011011111000100010111010000001110010100101121121211222112121112222122121112122222112222212112111112122121111222121111111111111111", "positions_angstrom": [[4.393, 8.63, 9.529], [8.443, 6.073, 7.6], [6.21, 4.74, 11.901], [5.547, 10.069, 11.672], [9.724, 2.888, 8.081], [2.887, 0.908, 7.785], [4.263, 3.494, 6.753], [10.034, 6.24, 5.59], [0.964, 9.321, 9.747], [3.046, 10.067, 11.25], [4.219, 4.968, 6.086], [8.076, 5.926, 10.278], [3.487, 1.814, 8.997], [4.813, 6.104, 10.247], [1.485, 4.762, 10.445], [7.697, 0.242, 5.611], [0.743, 1.587, 12.763], [8.454, 5.959, 5.966], [7.111, 1.563, 10.897], [2.277, 3.568, 11.145], [4.74, 5.402, 11.704], [3.634, 6.554, 7.948], [2.22, 6.694, 5.784], [1.431, 3.036, 12.421], [1.938, 1.7, 6.699], [7.77, 4.581, 5.376], [6.352, 8.117, 5.87], [4.83, 7.526, 5.726], [7.495, 3.801, 9.122], [7.067, 10.428, 11.126], [8.557, 3.633, 11.424], [3.028, 2.708, 5.997], [8.923, 8.797, 8.756], [8.532, 5.131, 8.922], [8.655, 2.882, 6.894], [9.233, 1.944, 9.336], [4.399, 6.368, 12.937], [3.714, 4.111, 11.711], [2.506, 2.297, 10.186], [8.063, 2.664, 10.205], [7.491, 9.409, 8.254], [9.236, 10.458, 5.167], [0.541, 7.594, 7.684], [1.454, 9.814, 11.196], [6.641, 9.567, 5.138], [3.904, 3.24, 8.346], [10.012, 4.357, 8.716], [6.843, 9.822, 9.641], [6.643, 8.289, 7.453], [3.81, 7.109, 9.467], [7.784, 5.06, 11.644], [10.362, 7.006, 10.634], [7.672, 0.173, 7.245], [1.137, 8.862, 12.438], [0.144, 10.117, 7.452], [0.609, 8.67, 5.283], [5.844, 3.1, 6.582], [0.024, 8.908, 8.532], [0.727, 7.261, 6.084], [7.322, 1.73, 5.058], [1.245, 6.26, 11.03], [9.709, 1.842, 13.183], [2.47, 7.108, 10.373], [1.306, 0.767, 5.527], [0.179, 10.134, 5.822], [4.437, 9.958, 10.46], [0.671, 2.4, 7.5], [8.368, 5.71, 12.992], [3.73, 6.478, 6.35], [7.495, 7.1, 5.324], [4.614, 0.848, 9.619], [7.357, 3.101, 5.965], [7.433, 5.503, 19.045], [10.303, 1.708, 19.808], [7.539, 6.989, 23.076], [1.083, 3.466, 19.437], [10.501, 3.51, 17.757], [8.687, 1.74, 23.504], [5.176, 10.409, 17.632], [9.013, 3.491, 21.691], [7.83, 0.46, 18.148], [5.25, 7.058, 17.694], [3.437, 5.236, 23.502], [1.039, 3.487, 21.498], [1.0, 8.739, 23.457], [1.171, 0.051, 19.378], [1.165, 0.13, 15.72], [8.688, 8.738, 23.504], [6.195, 3.646, 19.299], [6.288, 3.492, 21.491], [9.082, 5.013, 17.973], [3.836, 1.494, 18.007], [1.03, 6.872, 19.249], [7.539, 3.49, 23.078], [3.443, 8.743, 23.5], [6.247, 8.741, 23.445], [4.879, 8.742, 21.971], [2.405, 1.967, 19.358], [10.131, 8.74, 21.982], [3.442, 1.74, 23.5], [3.386, 5.751, 15.957], [3.758, 3.49, 21.683], [2.215, 9.035, 16.084], [8.443, 5.11, 16.158], [2.761, 7.344, 18.318], [3.763, 6.99, 21.691], [2.702, 1.504, 16.46], [4.878, 1.742, 21.97], [7.542, -0.012, 23.077], [0.998, 1.741, 23.459], [10.13, 1.741, 21.983], [2.292, 3.488, 23.081], [6.394, 10.281, 19.304], [0.704, 0.718, 11.426], [9.011, 6.993, 21.686], [6.242, 5.241, 23.448], [2.292, 6.99, 23.082], [6.289, 6.988, 21.489], [1.041, 6.993, 21.497], [10.306, 6.623, 17.779], [3.762, -0.008, 21.684], [2.88, 10.138, 18.543], [0.256, 0.262, 17.612], [2.297, -0.011, 23.082], [2.239, 4.988, 18.94], [3.838, 5.557, 17.857], [4.729, 3.546, 17.856], [0.326, 8.739, 19.778], [5.392, 1.726, 19.738], [0.994, 5.244, 23.449], [1.102, 6.198, 12.67], [8.685, 5.242, 23.5], [4.876, 5.239, 21.973], [6.294, 7.122, 19.429], [6.246, 1.743, 23.444], [4.611, 8.352, 15.408], [10.32, 5.166, 19.903], [9.254, 1.72, 17.806], [7.928, 3.164, 18.448], [9.015, -0.01, 21.691], [1.041, -0.011, 21.502], [6.29, -0.011, 21.491], [3.91, 8.753, 17.277], [10.126, 5.243, 21.976], [3.067, 7.357, 14.401], [8.384, 0.633, 14.267], [10.038, 9.837, 14.855], [1.648, 1.038, 13.977], [8.193, 9.902, 12.112], [1.857, 3.751, 15.13], [7.305, 2.836, 14.273], [9.438, 1.86, 15.846], [4.862, 1.907, 13.249], [9.892, 7.685, 12.601], [8.698, 8.51, 16.803], [6.227, 6.03, 14.956], [9.01, 3.89, 14.426], [5.021, 8.752, 19.866], [7.53, 8.598, 19.252], [4.997, 5.303, 19.826]]}, "run_times": ["melt and quench of 2 cells with the learned potential PET-MAD, 64 runs (160 atoms): 1,852 to 6,949 s each on 4 vCPUs (AMD EPYC, Intel Xeon).", "r²SCAN relaxation, 125 runs (160 atoms): 99 to 931 s each on 16 vCPUs (AMD EPYC, Intel Xeon).", "HSE06 single point, 3 runs (160 atoms): 389 to 431 s each on 16 vCPUs (AMD EPYC)."]}